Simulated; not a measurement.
{"formula": "YAl", "space_group": "Cmcm", "property": "optical response and colour of a metal", "method": {"name": "r²SCAN", "program": "dft", "known_error": "In our tests on 21 metals, its reflectance near 633 nm missed the measured one by 4 percentage points in the median, but by 19 to 28 in copper, TiN and AuAl₂, and in an earlier test by 38 in VN."}, "notes": ["The spectrum is that of independent particles, without local fields or spin–orbit coupling. The free electrons' damping isn't calculated, but taken as 0.1 eV. The transitions between bands are smeared by 0.1 eV, and their lifetimes, which would smooth peaks and dips, are left out.", "A reflectance is a flat surface's at normal incidence, and the colour is that of its mirror reflection in daylight. They and ε are means over polarisations. The film is free-standing and has that mean ε, and the sunlight is AM1.5G. The sphere is far smaller than the wavelength, and a value for a range is a mean over photon energy.", "These are the figures of the magnetic order that is given, and can change much with that order. The plasma energy and colour can be far off if the moments are false.", "The lowest plasmon is taken as the first energy at which ε₁ rises through zero with an ε₂ under 2, or under 5 if that zero is sharp. The strongest peak of energy loss can lie far higher. Over 8 eV ε₁ often grazes zero, so the plasmon can be many eV wide, and another zero could have counted. Its energy hasn't been tested against measurement."], "caution": "The crystal's structure or ground state is in some doubt; see the notes after the results.", "structure": {"cell": {"a": 4.372, "b": 11.16, "c": 4.193}, "sites": [["Y", "4c", 0, 0.1407, 0.25], ["Al", "4c", 0, 0.4287, 0.25]], "relaxed_in": "r²SCAN", "starting_structure": "a calculated one from the Materials Project"}, "values": {"unscreened_plasma_energy_of_free_electrons_eV": 3.24, "least_unscreened_plasma_energy_over_polarisations_eV": 2.67, "polarisation_of_plasmon_and_onset": "along c", "lowest_plasmon_eV": 13.12, "interband_onset_eV": null, "reflectance_percent": {"450 nm": 41, "550 nm": 43, "633 nm": 47, "650 nm": 48}, "permittivity_at_633_nm": {"ε1": -2.2, "ε2": 11}, "interband_ε2": {"0.5 eV": 35, "0.75 eV": 30, "1 eV": 22, "1.25 eV": 23, "1.5 eV": 20, "2 eV": 11, "3 eV": 7.7, "5 eV": 10}, "plasmonic_quality_−ε1/ε2_at_633_nm": 0.19, "colour_CIELAB": {"L*": 72, "a*": 2, "b*": 3, "C*": 4}, "sunlight_absorbed_by_an_opaque_piece_percent": 49, "daylight_through_a_10_nm_film_percent": 40, "width_of_hyperbolic_range_eV": 0.0, "absorption_of_a_small_sphere_in_water_um2_per_um3": {"400 to 700 nm": 23, "700 to 1350 nm": 7.2}, "mean_interband_ε2_from_800_to_2500_nm": 25}, "ground_state": {"method": "r²SCAN", "program": "dft", "energy_above_hull_meV_per_atom": 9, "magnetic_order": "ferromagnetic"}, "notes_on_the_results": {"notes": ["The free electrons' plasma energy is 3.24 eV (3.3 along a, 2.7 along b and 3.7 along c). The plasmon is given for light polarised along c, where the crystal conducts best. That polarisation's ε₁ first rises through zero at 1.91 eV, but with an ε₂ of 8.5 that is too damped to count as a plasmon. The lowest zero that is sharp, or has little loss, is the plasmon at 13.12 eV.", "Up to 8 eV, the mean ε₂ of the transitions between bands has a local peak of 10 at 5.0 eV. For light polarised along c, the ε₂ of the transitions between bands is already over 1 at 0.3 eV, the lowest energy that is looked at, so no onset is given. A clear window, in which it stays under 1 just above the plasmon, is looked for only where the plasmon lies under 5 eV.", "At 633 nm, by axis, ε is 2.3 + 9.9i along a, −9.9 + 15i along b and 0.99 + 8.8i along c. Depending on the polarisation, it reflects 38% along a, 65% along b and 38% along c, a contrast of 27 points.", "The absorption of a small sphere of it in water has no strong, clear peak between 0.5 and 5 eV, but rises to 48 μm² per μm³ by 5 eV. The sphere's plasmon needs ε₁ near −3.5 and a small ε₂.", "From 1.82 eV to 3.24 eV, ε₁ is negative for one polarisation and positive for another, and that is the widest of several such stretches. But to count as hyperbolic it has to be larger in size than ε₂ in both, and no such range is 0.05 eV wide. Within that stretch it comes nearest at 2.36 eV, where ε is 3.1 + 13i along a, −2.8 + 7.7i along b and 3.6 + 10i along c.", "The remaining notes are on the crystal's structure and ground state.", "The crystal lies 9 meV per atom above another structure of this formula, one built by analogy with a form of TbAl, in space group Pbcm.", "DFT often gives a metal weak moments that the real one lacks, so this one's may not be real."]}, "run_times": {"this_property": ["r²SCAN single point with independent-particle optics (4 atoms, 2,048 k-points, 39 empty bands, spin-polarised): 2.3 min on 16 vCPUs (Intel Xeon)."]}}